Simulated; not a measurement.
{"formula": "C14H16AlNS2", "space_group": "P-1", "property": "spin–orbit splittings at the band edges", "method": {"name": "r²SCAN with spin–orbit coupling", "program": "dft", "known_error": "In our tests on 11 semiconductors with no atom heavier than tellurium, r²SCAN's split-off energies were typically 5% under the measured ones (in Carrier and Wei, arXiv:cond-mat/0403409), while its gaps are usually too narrow, and its spin splittings have had only one test against measurement (Sakano et al., arXiv:1205.3005)."}, "notes": ["The bands, and so the gap, were made self-consistent with spin–orbit coupling, with no atom moved.", "The crystal has an inversion, which with time reversal keeps every level twofold, so no band's spins are split.", "Coordinates of k are in the reciprocal axes of the conventional cell.", "The remaining notes are on the crystal's structure and ground state.", "In a crystal of molecules, the gap in r²SCAN+rVV10 was typically 35 to 45% narrower than by G₀W₀ in our tests."], "values": {"r²SCAN_gap_without_the_coupling_eV": 2.71, "r²SCAN_gap_with_the_coupling_eV": 2.71, "valence_top_at": "zone-boundary point k = (0.5, 0.5, 0)", "conduction_bottom_at": "zone-boundary point k = (0.5, 0.5, 0)", "valence_spin_splitting_meV": 0, "valence_spin_splitting_coefficient_α_eV_Å": 0, "conduction_spin_splitting_meV": 0, "conduction_spin_splitting_coefficient_α_eV_Å": 0}, "structure": {"cell": {"a": 8.129, "b": 8.98, "c": 10.216, "alpha": 88.42, "beta": 83.54, "gamma": 70.83}, "sites": [["N", "2i", 0.0511, 0.2191, 0.3869], ["H", "2i", 0.0179, 0.3682, 0.8842], ["H", "2i", 0.043, 0.9614, 0.813], ["H", "2i", 0.183, 0.1614, 0.0254], ["H", "2i", 0.2202, 0.4899, 0.2507], ["H", "2i", 0.214, 0.8529, 0.2618], ["H", "2i", 0.2047, 0.9207, 0.0281], ["H", "2i", 0.1863, 0.3377, 0.0911], ["H", "2i", 0.2701, 0.1473, 0.7894], ["H", "2i", 0.2941, 0.0654, 0.5571], ["H", "2i", 0.3571, 0.8424, 0.3805], ["H", "2i", 0.3847, 0.1899, 0.0388], ["H", "2i", 0.3819, 0.6241, 0.0604], ["H", "2i", 0.4368, 0.8231, 0.2128], ["H", "2i", 0.4319, 0.3216, 0.3291], ["H", "2i", 0.4181, 0.8628, 0.7142], ["H", "2i", 0.4751, 0.1725, 0.4469], ["Al", "2i", 0.2817, 0.1186, 0.2684], ["C", "2i", 0.0261, 0.3354, 0.7818], ["C", "2i", 0.0544, 0.2469, 0.5196], ["C", "2i", 0.0922, 0.6304, 0.4239], ["C", "2i", 0.0995, 0.6933, 0.6541], ["C", "2i", 0.1071, 0.5844, 0.2931], ["C", "2i", 0.1219, 0.8487, 0.8482], ["C", "2i", 0.154, 0.7097, 0.78], ["C", "2i", 0.1694, 0.2099, 0.7279], ["C", "2i", 0.1845, 0.164, 0.5976], ["C", "2i", 0.2098, 0.8273, 0.9617], ["C", "2i", 0.2524, 0.2098, 0.0893], ["C", "2i", 0.3073, 0.6728, 0.9793], ["C", "2i", 0.3252, 0.8885, 0.2827], ["C", "2i", 0.4553, 0.1952, 0.3433], ["S", "2i", 0.2411, 0.5624, 0.538], ["S", "2i", 0.2927, 0.5529, 0.8576]], "relaxed_in": "r²SCAN+rVV10", "starting_structure": "a measured one from the Crystallography Open Database"}, "ground_state": {"method": "r²SCAN+rVV10", "program": "dft", "energy_above_hull_meV_per_atom": 232, "magnetic_order": "none"}, "notes_on_the_results": {"notes": ["Without the coupling, neither edge is a threefold level that lies clear of the other bands, so no split-off energy is given.", "The remaining notes are on the crystal's structure and ground state.", "Its volume ends 7% smaller than in the measured structure from which it began. The calculation leaves out thermal and zero-point expansion."]}, "run_times": {"this_property": ["r²SCAN single point, 2 runs (68 atoms): 13 s (18 k-points) and 17 s (60 k-points) on 16 vCPUs (Intel Xeon).", "r²SCAN single point with band energies, 3 runs (68 atoms, 18 k-points): from 11 s (bands at 45 k-points) to 21 s (bands at 65 k-points) on 16 vCPUs, summing to 46 s.", "r²SCAN+SOC single point with band energies (68 atoms, 18 k-points, with a search for the band edges over many further k-points): 45 s on 16 vCPUs (Intel Xeon).", "Together these used 32 vCPU-minutes."]}}